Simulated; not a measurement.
{"formula": "YAl3O6", "space_group": "C2/c", "property": "vacancy", "of": {"defect": "O vacancy", "site": ["O", "8f", 0.1399, -0.0329, 0.5326], "charge": 0}, "method": {"name": "r²SCAN supercell, relaxed in a fixed cell", "program": "dft", "known_error": "In 25 pure metals the vacancy's energy was 0.3 eV from the measured one on average and up to 1.1 eV off, and O's in twelve oxides 0.8 eV and up to 1.9; no alloy or metallic compound was checked, and of magnetic compounds only two oxides, whose O vacancies were 0.3 and 0.9 eV too high."}, "notes": ["It is in a supercell of 120 atoms that repeats every 10.0 Å.", "In the compound the chemical potential of O is at most its element's, and wherever it is lower, the vacancy costs less by as much.", "Only the neutral defect was calculated, though in a crystal with a gap a charged one may cost less.", "An element's sites are numbered in the order in which the structure lists them.", "The remaining notes are on the crystal's structure and ground state.", "The gap in r²SCAN is typically 20 to 30% too narrow, by our tests."], "caution": "The crystal's structure or ground state is in some doubt; see the notes after the results.", "structure": {"cell": {"a": 9.83, "b": 8.524, "c": 5.253, "beta": 104.29}, "sites": [["Y", "4e", 0, 0.1819, 0.25], ["Al", "4e", 0, 0.5869, 0.25], ["Al", "8f", 0.2141, 0.1011, 0.7844], ["O", "8f", 0.1015, 0.4113, 0.1199], ["O", "8f", 0.1255, 0.2711, 0.6566], ["O", "8f", 0.1399, -0.0329, 0.5326]], "relaxed_in": "r²SCAN", "starting_structure": "a calculated one from the Alexandria database"}, "values": {"formation_energy_with_its_atom_put_in_its_element_eV": 6.54, "the_same_with_no_atom_moved_eV": 7.01, "element_as": "O₂ molecules", "change_of_net_moment_muB": 0.0}, "ground_state": {"method": "r²SCAN", "program": "dft", "energy_above_hull_meV_per_atom": 42, "magnetic_order": "none"}, "notes_on_the_results": {"notes": ["Of the sites that DFT relaxed, the cheapest is O3.", "Relaxing moves the nearest atoms: 2 Al by 0.20 Å inwards on average. The only distance that shortens by 0.4 Å or more, to under 3.6 Å, is Al–Al, from 3.14 to 2.71 Å.", "The crystal's gap in r²SCAN is 5.25 eV, and the vacancy leaves 2.0 electrons in it, about 1.5 eV above the valence band.", "A learned potential (PET-OMat) gave DFT its first guesses, and found no other low minimum by pushing the atoms around this vacancy. Also relaxed: O2, 0.15 eV higher (its largest move is Al's 0.19 Å and its highest filled level lies about 2.5 eV above the valence band); O1, 0.42 eV higher (its largest move is Al's 0.17 Å and its highest filled level lies about 2.2 eV above the valence band).", "The remaining notes are on the crystal's structure and ground state.", "The crystal's relaxation moved far from the starting structure."]}, "run_times": {"this_property": ["The learned potential PET-OMat, relaxations of a supercell with a vacancy (119 atoms, 3 defect positions): 88 s on 16 vCPUs (AMD EPYC).", "r²SCAN relaxation in a fixed cell, 4 runs (8 k-points): from 41 s (119 atoms, 5 steps) to 54 s (119 atoms, 7 steps) on 16 vCPUs (AMD EPYC), summing to 3.2 min.", "r²SCAN single point, 10 runs (119 atoms): from 22 s (8 k-points) to 59 s (8 k-points, spin-polarised) on 16 vCPUs (AMD EPYC), summing to 7.2 min.", "r²SCAN single point, 2 runs (20 atoms): 12 s (48 k-points) and 25 s (72 k-points) on 4 vCPUs (AMD EPYC).", "Together these used 3.2 vCPU-hours.", "Its runs, timed or not, include those on the perfect crystal, but not any shared ones behind its element's energy."]}}